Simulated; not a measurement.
{"formula": "BaNbF6", "space_group": "R-3m", "property": "refractive index and optical absorption", "method": {"name": "r²SCAN by independent particles, moved to HSE06's gap, without excitons, local fields, phonons or spin–orbit coupling", "program": "dft", "known_error": "We have no test on magnets, and in our tests on 54 other crystals with direct gaps over 1.2 eV, it missed the refractive index measured below the gap by 3% on average."}, "notes": ["The onsets share the error of HSE06's gap. In our one test on a magnet of a 4d or 5d metal HSE06's gap was about 2 eV wider than the measured one, and in 44 magnetic insulators of 3d metals it missed by 0.7 eV on average.", "Coordinates of k are in the reciprocal axes of the conventional cell.", "The remaining notes are on the crystal's structure and ground state.", "r²SCAN can choose the wrong magnetic order, or give one to a crystal that really has none."], "caution": "Some of these results are doubtful; see the notes after them.", "structure": {"cell": {"a": 7.597, "c": 7.292}, "sites": [["Ba", "3a", 0, 0, 0], ["Nb", "3b", 0, 0, 0.5], ["F", "18h", 0.1226, 0.8774, 0.657]], "relaxed_in": "r²SCAN", "starting_structure": "a calculated one, made by putting other elements into a structure from the Materials Project or the Crystallography Open Database and relaxing it with the learned potential PET-OMat"}, "values": {"refractive_index_at_long_wavelengths": 1.58, "electronic_permittivity": 2.51, "refractive_index_at_589_nm": 1.62, "refractive_index_at_589_nm_by_polarisation": {"across c": 1.62, "along c": 1.64}, "birefringence_at_long_wavelengths": 0.03, "birefringence_at_589_nm": 0.022, "abbe_number": null, "onset_of_direct_absorption_at_1_per_μm_eV": 2.33, "onset_above_band_gap_eV": 0.07, "onset_of_direct_absorption_at_10_per_μm_eV": 7.87, "direct_absorption_at_589_nm_per_μm": 0, "efficiency_of_an_ideal_solar_cell_0.5_μm_thick_by_direct_absorption_percent": 3.7}, "ground_state": {"method": "r²SCAN", "program": "dft", "energy_above_hull_meV_per_atom": 45, "magnetic_order": "ferromagnetic", "kind_of_order_is_decided_in_this_method": false}, "notes_on_the_results": {"notes": ["Every transition is moved up by 1.54 eV, which makes the least direct gap 2.33 eV, as in HSE06. The band gap in HSE06 is 2.26 eV, and without phonons nothing is absorbed between the two.", "The transition across r²SCAN's least direct gap, at the zone-boundary point k = (0.5, 0, 0.5), is forbidden or nearly so: its Kane energy 2|p|²/m is under 0.01 eV. No transition at that point up to 3.0 eV higher has a mean Kane energy of 1 eV.", "Up to 9 eV, the mean ε₂, smoothed by 0.1 eV, has peaks of 0.28 at 6.6 eV and 2.4 at 8.8 eV.", "The mean index doesn't rise from 656 nm to 486, where it is 1.61 and 1.53, so it has no Abbe number.", "Sunlight (AM1.5G) offers 9.7 mA/cm² above the band gap of 2.26 eV, of which a film 500 nm thick on a mirror, with no reflection at its front, absorbs 2.1 by direct transitions. With only the radiative loss of a perfect absorber with that gap, a film's efficiency would be 3.7%. That is as uncertain as the absorption near the edge.", "The shift exceeds the gap that it corrects, so the strength of the absorption near the edge is uncertain. Where that absorption is strong, the index is uncertain too, even at long wavelengths. In a magnet one shift for all transitions is crude, and those within an ion's own shell, which colour many such crystals, are missing.", "The remaining notes are on the crystal's structure and ground state.", "Another structure of this formula, one from OQMD in space group C2/m, lies 6 meV per atom below the crystal.", "The magnetic order is undecided, since the lowest states are too close to rank with confidence.", "The gap depends on the order: in r²SCAN and on the same k-points, another state, with opposed spins and no net moment, has a gap that is 0.10 eV wider.", "Without a U, the gap in r²SCAN of a compound with moments on an open d shell can be several times too narrow."]}, "run_times": {"this_property": ["HSE06 single point with band energies (8 atoms, 4×4×4 k-mesh, bands at 1 k-point, spin-polarised): 15 s on 16 vCPUs (Intel Xeon).", "r²SCAN single point with independent-particle optics (8 atoms, 432 k-points, 69 bands, k·p interpolation between the k-points, spin-polarised): 56 s on 4 vCPUs (AMD EPYC).", "r²SCAN single point with independent-particle optics (8 atoms, 432 k-points, 1 k-point for the optics, 22 empty bands, spin-polarised): 39 s on 4 vCPUs (AMD EPYC).", "Together these used 10 vCPU-minutes."]}}